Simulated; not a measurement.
{"material": "amorphous SiO₂/largely crystalline HfO₂ with an oxide layer of 75% Tb and 25% Y", "family": "dipole layers between amorphous silica and largely crystalline hafnia", "design": {"dopant": "Tb", "codopant": "Y", "share": 25}, "added_cations_1e14_per_cm2": {"Tb": 5.44, "Y": 1.81}, "method": "Learned potentials made this structure. NEP89 quenched the two films, and PET-MAD relaxed them, and then, with every mass set to 25 u, melted the middle of the stack at 5000 K, held it at 3200 K for 4.5 ps, cooled it to 1400 K in 9 ps and then to 100 K, and relaxed it. r²SCAN in our DFT code at 500 eV (PAW, Γ point, dipole correction) then relaxed it for up to 12 steps, towards 0.12 eV/Å. Atoms tagged 0 stayed where the potentials put them, and those tagged 2 moved as one body. The undoped stacks' and crystalline oxides' values were calculated beforehand in our DFT code, with the same PAW files. A threshold shift is the vacuum step of a blank, which is the same stack with a layer of HfO₂, less this stack's. The learned potential is poor for open 4f shells, so it melted Y in place of Tb, and only the DFT relaxation tells the two apart. There Tb is trivalent, with its 4f electrons held in the core, so their levels are left out of the gap.", "check_against_measurements": "This method missed its check: for six elements, differences between mean shifts were 0.32 V off, where 0.25 was allowed and predicting no change gives 0.44. That supports a large change's direction, and not its size. The other quantities are unchecked. No measured shift was compared for Tb. Measured with Y alone, in other stacks: −0.14 V for 0.1 nm of its oxide, and −0.22 V for 0.7 nm (Zheng et al., IEEE Transactions on Electron Devices, 2022).", "limits": "There is no silicon channel, gate metal or fixed charge, and the layer was put at the interface by hand. The potentials have no explicit long-range electrostatics. PET-MAD's energies favour large dipoles more than r²SCAN's do, so it probably exaggerates differences between layers. The slab's free faces can set its gap. The melt's height is fixed by an assumed volume for each oxide, which the added thickness mostly repeats.", "note": "This is one small glass. Its step scatters from glass to glass by 0.6 to 1.2 V, depending on the layer, so only the mean of many is a prediction. A state's shares are as our DFT code divides it among the atoms, and another division would give other shares.", "caution": "Some of these results are doubtful; see the notes after them.", "zero_of_the_shifts": "The blank only adds HfO₂ to HfO₂, which should shift nothing, yet its vacuum step lies 0.26 ± 0.05 V from that of the stack with no layer, for an unknown cause. So the zero of these shifts is unsure by about that much, and those from the blank were mostly more negative than the measured ones.", "threshold_shift_of_all_cells_V": {"mean": -0.45, "standard_error": 0.07, "cells": 126, "mean_from_the_stack_with_no_layer": -0.193}, "r2SCAN": {"vacuum_step_hafnia_less_silica_eV": -1.566, "slab_gap_eV": 3.628, "highest_filled_state_shares": {"O": 0.93, "Si": 0.0, "Hf": 0.0, "Tb": 0.06, "Y": 0.0}, "lowest_empty_state_shares": {"O": 0.4, "Si": 0.0, "Hf": 0.6, "Tb": 0.0, "Y": 0.0}, "threshold_shift_V": -0.079, "largest_force_left_eV_per_angstrom": 0.053, "dopants": {"Tb": {"effective_coordination_number": 4.93, "oxygen_bond_angstrom": 2.287, "share_of_its_oxygens_on_Si": 0.35, "share_of_its_oxygens_on_Hf": 0.5}, "Y": {"effective_coordination_number": 5.74, "oxygen_bond_angstrom": 2.3, "share_of_its_oxygens_on_Si": 0.31, "share_of_its_oxygens_on_Hf": 0.69}}, "Si_O_Si_bridges": 43, "oxygens_on_one_Si": 10, "O_O_bonds": 0}, "structure_from_the_learned_potentials": {"cell_angstrom": [10.5, 10.5, 29.0], "elements": "O O O O O O Si Si Si O O O Si O Si Si Si Si O O O O O Si O O O Si O O Si O O O Si O O O Si O O Si O O O O O Si Si O Si O O O O O Si O O Si O Si O Si Si Si O O Si O O O O Hf Hf O Hf Hf O O Hf O O O Hf O O O O O O O Hf O Hf O O O O O Hf Hf O O O Hf Hf Hf O Hf O Hf O O O Hf O Hf O O O O O Hf O O O O O Hf O O Hf O Hf O O O Hf O O Hf Hf O Tb O O O Tb Tb Y O Y O O O O Tb O O O Tb Tb O", "tags": "11001100000011010001100001110101101101101100000100001011100001010101011112222112122221212122212121222122211211112112121221211112221211111111221211111111111111111111", "positions_angstrom": [[9.768, 6.509, 13.615], [0.711, 5.075, 11.738], [2.245, 6.961, 5.834], [9.739, 0.756, 5.047], [0.689, 1.072, 10.94], [4.143, 0.071, 9.936], [4.377, 3.445, 6.615], [8.325, 4.834, 6.395], [2.793, 5.748, 6.762], [3.972, 4.904, 5.983], [1.731, 2.239, 8.685], [9.006, 8.667, 5.375], [5.999, 2.445, 13.35], [7.544, 9.796, 12.79], [6.05, 4.673, 8.623], [6.328, 10.312, 11.885], [5.438, 9.182, 6.451], [8.047, 7.608, 6.172], [8.058, 1.578, 6.818], [2.291, 3.128, 11.064], [3.889, 7.967, 10.224], [2.16, 9.079, 7.584], [0.265, 2.458, 6.624], [9.608, 6.411, 8.406], [4.755, 3.789, 8.175], [6.811, 4.132, 9.968], [9.441, 4.257, 15.901], [0.819, 9.984, 11.27], [3.973, 8.956, 5.776], [8.64, 4.287, 11.8], [6.451, 1.424, 6.696], [3.185, 5.535, 10.553], [10.463, 2.207, 14.02], [10.213, 9.863, 7.254], [9.889, 4.679, 10.86], [10.353, 3.393, 9.999], [1.187, 9.284, 5.177], [5.503, 6.094, 9.207], [2.316, 4.659, 11.584], [9.506, 5.06, 7.508], [9.48, 5.964, 9.946], [9.977, 5.494, 16.804], [5.422, 9.258, 8.094], [1.712, 4.614, 7.234], [3.032, 2.526, 6.501], [6.487, 8.022, 6.045], [5.645, 2.652, 5.983], [3.984, 6.529, 9.541], [9.346, 2.083, 5.958], [3.34, 6.514, 8.074], [2.411, 8.58, 6.048], [6.914, 4.845, 7.242], [7.341, 2.108, 14.208], [8.411, 7.38, 7.781], [0.516, 9.329, 9.78], [6.676, 10.225, 10.282], [1.142, 2.405, 10.178], [0.404, 7.352, 8.178], [8.251, 6.157, 5.458], [1.647, 2.975, 7.256], [6.047, 0.08, 5.892], [3.809, 9.369, 10.999], [5.942, 1.275, 8.228], [7.064, 4.698, 11.513], [10.173, 9.781, 5.633], [5.558, 10.491, 9.131], [8.738, 3.546, 5.474], [2.365, 9.598, 11.641], [0.667, 8.96, 8.198], [6.871, 6.245, 11.853], [6.67, 7.028, 18.261], [6.119, 3.912, 12.614], [0.426, 9.921, 18.298], [2.099, 4.475, 22.421], [9.096, 4.469, 22.427], [0.347, 0.334, 22.129], [0.353, 7.059, 23.522], [7.594, 8.092, 19.771], [3.907, 3.848, 18.053], [7.35, 5.584, 22.142], [5.592, 5.332, 17.954], [7.35, 0.335, 22.136], [5.602, 5.915, 23.953], [0.332, 3.056, 21.938], [3.849, 1.806, 23.522], [9.1, 9.656, 20.298], [2.097, 0.666, 23.939], [5.696, 1.71, 16.995], [5.596, 3.103, 23.906], [9.309, 7.135, 19.758], [2.108, 8.359, 23.885], [3.866, 8.308, 21.933], [0.344, 1.807, 23.521], [1.845, 7.317, 19.058], [3.857, 7.061, 23.521], [1.764, 2.06, 19.317], [9.103, 8.356, 23.899], [2.738, 4.761, 13.113], [2.103, 5.919, 23.945], [2.091, 3.105, 23.888], [5.603, 9.72, 22.417], [0.327, 8.392, 19.807], [9.099, 0.661, 23.947], [3.852, 0.335, 22.127], [5.607, 8.357, 23.897], [5.728, 0.084, 18.202], [7.613, 8.12, 16.404], [5.602, 4.47, 22.43], [2.841, 1.092, 16.699], [3.751, 8.102, 19.752], [2.16, 4.363, 20.284], [4.051, 2.632, 16.207], [5.594, 0.66, 23.944], [4.271, 6.285, 19.282], [5.635, 4.335, 16.07], [7.346, 1.807, 23.529], [3.788, 9.262, 18.031], [9.098, 9.72, 22.42], [4.678, 2.532, 14.289], [9.106, 5.913, 23.951], [3.857, 3.056, 21.94], [6.021, 9.538, 16.488], [3.854, 5.583, 22.137], [9.098, 0.417, 18.349], [5.628, 9.16, 20.072], [5.596, 3.897, 20.21], [8.991, 8.881, 15.116], [9.09, 3.104, 23.904], [7.345, 3.054, 21.944], [2.101, 9.725, 22.413], [4.204, 6.408, 16.688], [0.349, 5.581, 22.136], [3.705, 2.979, 19.84], [2.178, 9.55, 20.298], [2.343, 0.334, 18.453], [8.8, 1.07, 16.522], [7.182, 1.166, 19.168], [7.793, 9.334, 18.165], [0.313, 3.546, 19.758], [9.036, 4.313, 20.398], [0.347, 8.306, 21.936], [7.355, 7.061, 23.528], [7.508, 3.064, 19.812], [7.356, 8.305, 21.938], [0.589, 7.824, 14.423], [10.484, 9.559, 12.598], [5.895, 1.341, 12.183], [4.177, 1.108, 19.253], [9.094, 0.585, 14.148], [7.565, 2.971, 16.238], [2.386, 5.58, 17.746], [2.681, 4.121, 15.706], [7.898, 7.559, 13.212], [4.982, 9.391, 12.14], [7.274, 4.108, 18.159], [9.474, 2.163, 19.207], [2.868, 7.525, 14.522], [4.301, 8.397, 15.856], [0.813, 6.148, 16.082], [8.912, 6.669, 16.944], [6.408, 7.359, 14.967], [0.641, 4.123, 14.32], [4.176, 5.405, 14.608], [0.221, 4.796, 18.152]]}, "structure_after_r2SCAN": {"cell_angstrom": [10.5, 10.5, 29.0], "elements": "O O O O O O Si Si Si O O O Si O Si Si Si Si O O O O O Si O O O Si O O Si O O O Si O O O Si O O Si O O O O O Si Si O Si O O O O O Si O O Si O Si O Si Si Si O O Si O O O O Hf Hf O Hf Hf O O Hf O O O Hf O O O O O O O Hf O Hf O O O O O Hf Hf O O O Hf Hf Hf O Hf O Hf O O O Hf O Hf O O O O O Hf O O O O O Hf O O Hf O Hf O O O Hf O O Hf Hf O Tb O O O Tb Tb Y O Y O O O O Tb O O O Tb Tb O", "tags": "11001100000011010001100001110101101101101100000100001011100001010101011112222112122221212122212121222122211211112112121221211112221211111111221211111111111111111111", "positions_angstrom": [[10.035, 6.696, 13.436], [0.81, 5.077, 11.696], [2.245, 6.961, 5.834], [9.739, 0.756, 5.047], [0.736, 1.091, 10.921], [4.149, 0.076, 9.933], [4.377, 3.445, 6.615], [8.325, 4.834, 6.395], [2.793, 5.748, 6.762], [3.972, 4.904, 5.983], [1.731, 2.239, 8.685], [9.006, 8.667, 5.375], [6.098, 2.586, 13.168], [7.628, 9.966, 12.715], [6.05, 4.673, 8.623], [6.385, 10.419, 11.828], [5.438, 9.182, 6.451], [8.047, 7.608, 6.172], [8.058, 1.578, 6.818], [2.354, 3.126, 11.031], [3.964, 7.971, 10.283], [2.16, 9.079, 7.584], [0.265, 2.458, 6.624], [9.608, 6.411, 8.406], [4.755, 3.789, 8.175], [6.894, 4.204, 9.936], [9.752, 4.562, 15.736], [0.866, 10.011, 11.215], [3.973, 8.956, 5.776], [8.693, 4.358, 11.804], [6.451, 1.424, 6.696], [3.231, 5.522, 10.436], [10.644, 2.425, 13.814], [10.213, 9.863, 7.254], [9.953, 4.703, 10.869], [10.378, 3.404, 10.012], [1.187, 9.284, 5.177], [5.539, 6.121, 9.175], [2.416, 4.667, 11.499], [9.506, 5.06, 7.508], [9.531, 5.982, 9.952], [10.262, 5.838, 16.603], [5.422, 9.258, 8.094], [1.712, 4.614, 7.234], [3.032, 2.526, 6.501], [6.487, 8.022, 6.045], [5.645, 2.652, 5.983], [4.032, 6.57, 9.509], [9.346, 2.083, 5.958], [3.34, 6.514, 8.074], [2.411, 8.58, 6.048], [6.914, 4.845, 7.242], [7.484, 2.318, 13.964], [8.411, 7.38, 7.781], [0.538, 9.34, 9.763], [6.693, 10.198, 10.236], [1.175, 2.429, 10.175], [0.404, 7.352, 8.178], [8.251, 6.157, 5.458], [1.647, 2.975, 7.256], [6.047, 0.08, 5.892], [3.857, 9.394, 11.027], [5.942, 1.275, 8.228], [7.151, 4.842, 11.453], [10.173, 9.781, 5.633], [5.557, 10.49, 9.117], [8.738, 3.546, 5.474], [2.391, 9.596, 11.647], [0.667, 8.96, 8.198], [7.035, 6.398, 11.78], [6.961, 7.416, 18.038], [6.125, 4.085, 12.488], [0.756, 10.324, 18.032], [2.456, 4.874, 22.132], [9.453, 4.868, 22.138], [0.704, 0.733, 21.84], [0.709, 7.458, 23.233], [7.928, 8.487, 19.501], [4.259, 4.249, 17.81], [7.707, 5.983, 21.853], [5.879, 5.714, 17.653], [7.707, 0.734, 21.847], [5.958, 6.314, 23.664], [0.688, 3.454, 21.649], [4.205, 2.205, 23.233], [9.442, 10.067, 20.014], [2.454, 1.065, 23.65], [5.98, 2.082, 16.747], [5.952, 3.502, 23.617], [9.655, 7.557, 19.458], [2.464, 8.758, 23.596], [4.223, 8.707, 21.644], [0.7, 2.206, 23.232], [2.188, 7.738, 18.775], [4.214, 7.46, 23.232], [2.113, 2.436, 19.076], [9.459, 8.755, 23.61], [2.918, 4.858, 12.982], [2.46, 6.318, 23.656], [2.447, 3.504, 23.599], [5.959, 10.119, 22.128], [0.673, 8.799, 19.519], [9.455, 1.06, 23.658], [4.208, 0.734, 21.838], [5.964, 8.756, 23.608], [6.063, 0.461, 17.909], [7.884, 8.437, 16.183], [5.958, 4.869, 22.141], [3.083, 1.446, 16.436], [4.104, 8.498, 19.464], [2.506, 4.757, 19.994], [4.298, 2.984, 15.992], [5.95, 1.059, 23.656], [4.585, 6.673, 19.003], [5.881, 4.657, 15.756], [7.703, 2.206, 23.24], [4.14, 9.646, 17.744], [9.454, 10.119, 22.131], [4.796, 2.599, 14.112], [9.462, 6.312, 23.662], [4.213, 3.455, 21.652], [6.347, 9.909, 16.195], [4.211, 5.982, 21.848], [9.409, 0.799, 18.079], [5.97, 9.568, 19.813], [5.944, 4.3, 19.953], [9.295, 9.116, 14.934], [9.446, 3.503, 23.616], [7.701, 3.452, 21.655], [2.457, 10.123, 22.124], [4.506, 6.792, 16.416], [0.705, 5.98, 21.847], [4.051, 3.36, 19.574], [2.53, 9.946, 20.022], [2.676, 0.715, 18.203], [9.029, 1.379, 16.247], [7.521, 1.559, 18.89], [8.102, 9.71, 17.892], [0.658, 3.905, 19.492], [9.38, 4.694, 20.115], [0.703, 8.705, 21.647], [7.711, 7.459, 23.239], [7.849, 3.467, 19.51], [7.713, 8.704, 21.65], [0.874, 8.073, 14.185], [10.487, 9.596, 12.498], [5.98, 1.473, 12.003], [4.511, 1.495, 18.975], [9.249, 0.81, 13.981], [7.824, 3.321, 15.941], [2.696, 5.963, 17.516], [2.934, 4.476, 15.546], [8.204, 7.766, 13.013], [5.028, 9.518, 12.169], [7.548, 4.484, 17.86], [9.805, 2.581, 18.849], [3.179, 7.73, 14.212], [4.625, 8.761, 15.507], [1.076, 6.542, 15.898], [9.124, 6.936, 16.721], [6.675, 7.664, 14.754], [0.879, 4.336, 14.167], [4.406, 5.764, 14.324], [0.551, 5.177, 17.928]]}, "notes_on_the_results": {"known_limit": "Where our DFT code holds a lanthanide's 4f shell in the core, it uses pslibrary's PAW files with an added f projector. That projector was set by agreement with VASP, so a repeat in VASP isn't wholly independent. "}, "run_times": ["melt and quench of 2 cells with the learned potential PET-MAD, 64 runs (164 atoms): 2,499 to 4,549 s each on 4 vCPUs (AMD EPYC, Intel Xeon).", "r²SCAN relaxation in our DFT code, 127 runs (164 atoms): 147 to 1,082 s each on 16 vCPUs (AMD EPYC, Intel Xeon).", "HSE06 single point in our DFT code, 4 runs (164 atoms): 562 to 1,181 s each on 16 vCPUs (AMD EPYC, Intel Xeon)."]}